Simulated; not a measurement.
{"formula": "Cr2XeF10", "space_group": "P-1", "property": "band gap", "method": {"name": "HSE06, without phonons or spin–orbit coupling, but for the values that name the coupling", "program": "dft", "known_error": "In our tests on 44 magnetic insulators of 3d metals, HSE06 missed the measured gap, mostly an edge of absorption, by 0.7 eV on average, and was usually too wide."}, "notes": ["Excitations within a partly filled d shell can absorb light far below this gap.", "That is with the moments along c, and is only an estimate, since a magnet's band edges may be other states in the two methods.", "Coordinates of k are in the reciprocal axes of the conventional cell.", "The remaining notes are on the crystal's structure and ground state.", "r²SCAN+U+rVV10 can choose the wrong magnetic order, or give one to a crystal that really has none."], "caution": "The crystal's structure or ground state is in some doubt; see the notes after the results.", "structure": {"cell": {"a": 8.357, "b": 9.118, "c": 10.274, "alpha": 77.2, "beta": 81.1, "gamma": 87.84}, "sites": [["Cr", "2i", 0.0856, 0.3406, 0.2085], ["Cr", "2i", 0.1039, 0.7443, 0.0608], ["Cr", "2i", 0.2143, 0.2522, 0.5241], ["Cr", "2i", 0.2899, 0.0802, 0.8749], ["Xe", "2i", 0.2999, 0.8784, 0.4301], ["Xe", "2i", 0.4223, 0.4843, 0.7745], ["F", "2i", 0.0554, 0.6496, 0.926], ["F", "2i", 0.0611, 0.5635, 0.1845], ["F", "2i", 0.0674, 0.1275, 0.5109], ["F", "2i", 0.0895, 0.654, 0.6744], ["F", "2i", 0.0946, 0.3886, 0.5781], ["F", "2i", 0.1066, 0.1494, 0.2291], ["F", "2i", 0.1036, 0.8394, 0.1871], ["F", "2i", 0.1306, 0.2233, 0.9204], ["F", "2i", 0.1291, 0.9287, 0.9263], ["F", "2i", 0.2213, 0.3493, 0.3395], ["F", "2i", 0.2154, 0.1389, 0.7056], ["F", "2i", 0.2541, 0.3927, 0.0827], ["F", "2i", 0.262, 0.6787, 0.4023], ["F", "2i", 0.3068, 0.7059, 0.0277], ["F", "2i", 0.3375, 0.0457, 0.0348], ["F", "2i", 0.3617, 0.0925, 0.4596], ["F", "2i", 0.405, 0.3306, 0.5222], ["F", "2i", 0.4259, 0.9627, 0.806], ["F", "2i", 0.4098, 0.7003, 0.7382], ["F", "2i", 0.4452, 0.2394, 0.8161]], "relaxed_in": "r²SCAN+U+rVV10 (U = 1 eV on Cr)", "starting_structure": "a measured one from the Crystallography Open Database"}, "values": {"band_gap_eV": 2.65, "gap_type": "direct", "valence_top_at": "zone-boundary point k = (0, 0, 0.5)", "conduction_bottom_at": "zone-boundary point k = (0, 0, 0.5)", "least_direct_gap_eV": 2.65, "band_gap_with_spin_orbit_eV": 2.65, "sizes_of_the_largest_moments_within_atomic_spheres_μB": {"Cr": 1.57}}, "ground_state": {"method": "r²SCAN+U+rVV10", "program": "dft", "energy_above_hull_meV_per_atom": 3, "band_gap_eV": 0.87, "band_gap_with_spin_orbit_eV": 0.87, "magnetic_order": "ferrimagnetic", "kind_of_order_is_decided_in_this_method": false}, "notes_on_the_results": {"notes": ["Both edges belong to the majority spin.", "Spin–orbit coupling doesn't change the gap in r²SCAN+U+rVV10 on this structure, and so is taken not to change HSE06's.", "The remaining notes are on the crystal's structure and ground state.", "The magnetic order is undecided, since the lowest states are too close to rank with confidence."]}, "run_times": {"this_property": ["HSE06 single point with band energies (52 atoms, 12 k-points, bands at 6 k-points, spin-polarised): 1.7 min on 32 vCPUs (AMD EPYC)."]}}